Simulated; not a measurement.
{"formula": "YB4", "space_group": "P4/mbm", "property": "relaxed structure and formation energy", "method": {"name": "r²SCAN", "program": "dft", "known_error": "On alloys and other crystals with few anions or none in our tests, it missed measured formation enthalpies by 0.05 eV per atom and volumes by 1.5% on average."}, "notes": ["A learned potential took the relaxation's first steps, and DFT finished it. No distortion of lower symmetry was looked for, except any that an order of spins or orbitals brings, so the crystal may be unstable against one.", "The hull is built from a list of measured and predicted phases of these elements, in the same method. Most of those were relaxed by a learned potential and then loosely by DFT, which in a few left the potential's cell as it was.", "In our tests the cohesive energies of 22 transition metals missed by 0.4 eV per atom on average, and a compound carries its elements' errors in proportion.", "The states at the Fermi level are averaged over about 0.1 eV.", "A label such as B1 counts that element's sites, in the structure's order.", "Our list of phases has no other structure of this formula, so none was compared."], "values": {"formation_energy_eV_per_atom": -0.66, "energy_above_hull_meV_per_atom": 0, "cohesive_energy_eV_per_atom": 6.44, "band_gap_eV": 0.0, "states_at_fermi_level_per_eV_per_atom": 0.1, "unenhanced_sommerfeld_coefficient_mJ_per_K2_per_mol_of_atoms": 0.23, "density_g_per_cm3": 4.33, "volume_Å3_per_atom": 10.14, "magnetic_order": "none", "dimensions_of_bonding": 3, "is_polar": false, "nearest_neighbours_Å": {"B–B": 1.63, "Y–B": 2.73}, "neighbours": {"Y": "18 B at 2.73 to 3.07 Å and 5 Y (1 at 3.66 and 4 at 3.68 Å)", "B1": "5 B (1 at 1.63 and 4 at 1.75 Å) and 4 Y at 2.73 Å", "B2": "3 B (2 at 1.72 and 1 at 1.75 Å) and 6 Y (4 at 2.85 and 2 at 3.07 Å)", "B3": "5 B (1 at 1.72, 2 at 1.75 and 2 at 1.81 Å) and 4 Y (2 at 2.74 and 2 at 2.82 Å)"}, "lowest_mixture_of_other_formulas": [{"formula": "YB6", "space_group": "Pm-3m", "share_of_atoms": 0.6, "formation_energy_eV_per_atom": -0.463, "structure_is_from": "the Materials Project"}, {"formula": "Y2B5", "space_group": "P2_1/c", "share_of_atoms": 0.4, "formation_energy_eV_per_atom": -0.668, "structure_is_by_analogy": true}], "energy_above_that_mixture_meV_per_atom": -115}, "measured": ["The measured bulk modulus is 185 GPa, by high-pressure x-ray diffraction (Waskowska et al., Acta Materialia, 2011).", "The measured melting point is 3073 K (quoted by Sadhasivam et al., Journal of Mining and Metallurgy, Section B: Metallurgy, 2020).", "Measured: Sommerfeld coefficient 0.29 mJ/(K²·mol of atoms) (tetragonal, single crystal, specific heat).", "Measured: band gap 0 eV (tetragonal, a metal, no gap).", "Measured: density 4.32 g/cm³ (UB4 type, X-ray density).", "Measured: density 4.356 g/cm³ (X-ray density).", "Measured: density 4.29 g/cm³ (UB4 type, single crystal, grown in Al flux).", "Measured: formation enthalpy -261.7 kJ/mol, or -0.5425 eV/atom (UB4 type, 298 K, reaction calorimetry with Pt).", "Measured: formation enthalpy -261.7 kJ/mol (UB4 type, 298 K, reaction calorimetry with Pt).", "Measured: volume 10.16 Å³/atom (diffraction)."], "structure": {"cell": {"a": 7.103, "c": 4.018}, "sites": [["Y", "4g", 0.182, 0.682, 0], ["B", "4e", 0, 0, 0.2032], ["B", "4h", 0.4127, 0.9127, 0.5], ["B", "8j", 0.0385, 0.1757, 0.5]], "relaxed_in": "r²SCAN", "before_relaxation": {"source": "a calculated one from the Materials Project", "space_group": "P4/mbm", "cell": {"a": 7.104, "c": 4.019}, "sites": [["Y", "4g", 0.1823, 0.6823, 0], ["B", "4e", 0, 0, 0.203], ["B", "4h", 0.4128, 0.9128, 0.5], ["B", "8j", 0.0383, 0.1758, 0.5]]}}, "notes_on_the_results": {"notes": ["The formation energy is relative to hcp Y (ferromagnetic in r²SCAN, unlike the real metal; the moments lower it by about 40 meV per atom) and α-rhombohedral B.", "The relaxed crystal is itself among the listed phases, one from the Materials Project, and the Materials Project or the COD lists a sample in its space group.", "No moments survive from a start with parallel spins.", "Its electrons could fill whole bands, but these overlap the next by at least 0.79 eV."]}, "run_times": {"relaxation_and_ground_state": ["r²SCAN single point, 3 runs (20 atoms): from 6 s (160 k-points, light settings) to 15 s (160 k-points, spin-polarised, light settings) on 4 vCPUs (AMD EPYC), summing to 34 s.", "r²SCAN single point (20 atoms, 432 k-points): 7 s on 16 vCPUs (Intel Xeon).", "r²SCAN relaxation (20 atoms, 180 k-points, 6 steps): 21 s on 16 vCPUs (AMD EPYC).", "r²SCAN single point with band energies (20 atoms, 216 k-points, bands at 115 k-points): 8 s on 16 vCPUs (AMD EPYC).", "Together these used 12 vCPU-minutes."]}}